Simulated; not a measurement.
{"formula": "Y2Ge2O7", "space_group": "Fd-3m", "property": "point defect", "of": {"defect": "N on O's site", "site": ["O", "48f", 0.4236, 0.125, 0.125]}, "method": {"name": "r²SCAN supercell at one k-point, searched from several starting structures in PBEsol, relaxed in VASP, given its energies by single points in our DFT code, corrected for its size, and set against HSE06's band edges", "program": "VASP 6.6.1 for the supercells' structures, with our DFT code for their energies, our DFT code for the band edges and the permittivity, and pydefect 0.10.1 for the correction", "known_error": "Twenty-four acceptors' levels were 0.26 eV from measured ones on average, and mostly too deep; formation energies were 0.5 eV off for Schottky and Frenkel pairs, nearly all in halides, and a like calculation of neutral oxygen vacancies was 0.8 eV off. All those tests but the oxygen vacancies' had VASP's energies for the supercells, and not our DFT code's. The cells weren't relaxed again in our DFT code, which would usually change the energies only slightly. A capture's relaxation and emission peak are more sensitive to that."}, "notes": ["No charge more positive than +3 was calculated, though it may reach one, so a level may be missing, and the formation energy too high. Only the nearest neighbours are listed, so longer bonds may be left out. HSE06 often makes so wide a gap too narrow, by a few tenths of an eV or, in the widest, by over 2 eV, so levels may lie further from one edge or both than is given, and one just inside the true gap may be missed. The edges' error also passes into the formation energies of charged states, and of those with a shallow or localised carrier.", "The remaining notes are on the crystal's structure and ground state.", "The gap in r²SCAN is typically 20 to 30% too narrow, by our tests."], "structure": {"origin_choice": 2, "cell": {"a": 9.915}, "sites": [["Y", "16c", 0, 0, 0], ["Ge", "16d", 0.5, 0.5, 0.5], ["O", "8a", 0.125, 0.125, 0.125], ["O", "48f", 0.4236, 0.125, 0.125]], "relaxed_in": "r²SCAN", "starting_structure": "a calculated one from the Materials Project"}, "values": {"host_band_gap_eV": 5.19, "stable_charges": null, "transition_levels": [{"charges": "+3/0", "above_valence_band_eV": null, "below_conduction_band_eV": null}, {"charges": "0/-1", "above_valence_band_eV": 2.36, "below_conduction_band_eV": 2.83}], "formation_energy_with_fermi_level_at_valence_band_top_eV": {"+3": null, "+1": null, "0": 3.07, "-1": 5.43}, "formation_energy_with_fermi_level_in_mid_gap_eV": 2.83, "growth_for_these_energies": {"favours_the_defect": "most", "chemical_potentials_from_elements_at_0_K_eV": {"N": -1.03, "O": -2.99}, "in_equilibrium_with": ["elemental Ge", "N₂ gas at 1000 K and 1 bar", "solid Y₂GeO₅ from the Materials Project"]}, "unpaired_electrons": {"+3": null, "0": 1, "-1": 0}, "capture_of_a_carrier": {"charge_before": 0, "captures": "electron", "zero_phonon_line_eV": 2.83, "relaxation_energy_eV": null, "mean_phonon_energy_meV": null, "huang_rhys_factor": null, "classical_barrier_to_nonradiative_capture_eV": null, "emission_peak_if_radiative_eV": null, "emission_width_at_300_K_eV": null}}, "ground_state": {"method": "r²SCAN", "program": "our DFT code", "energy_above_hull_meV_per_atom": 0, "magnetic_order": "none"}, "notes_on_the_results": {"notes": ["Charges from +3 to −1 were calculated, in a supercell of 88 atoms whose images lie 9.9 Å apart. There, at one mean-value k-point, away from Γ, VASP relaxed 20 defect structures with PBEsol, and then, with r²SCAN, the best at each charge that the defect held. A relaxation stops, often at its first step in the second functional, once it is predicted to gain under 4 meV more in the first or 8 meV in the second, and that gain is counted. One that runs out of steps may have up to 50 meV left. The size correction (after Kumagai and Oba) uses a static permittivity of 16.7. Of two sites it is on the one that is lowest at a charge of −1, by 0.58 eV in PBEsol. Its other charges were started only there, and on another site its levels may differ.", "Aligned by the mean electrostatic potential, HSE06's valence-band top lies 0.81 eV below r²SCAN's, and its conduction-band bottom 0.31 eV above r²SCAN's, whose gap is 4.07 eV with the supercell's settings. Unless it is said below, a deep level stays put while those edges move, so its depth changes by that edge's shift.", "The formation energies and levels are from single points in our DFT code with r²SCAN, at the same k-point, on the structures that VASP relaxed: the perfect cell's and the defect's at charges of +3, +2, +1, 0 and −1. The elements' energies are our DFT code's too, as the chemical potentials are. The structures, the spins, the orbitals that decide which states count and the relaxation that follows a capture are VASP's. So are r²SCAN's own gap and band edges above.", "At a charge of −1, it has 2 Ge at 1.86 Å and 2 Y at 2.36 Å, where O had 2 Ge at 1.91 Å and 2 Y at 2.46 Å. At a charge of 0, with one unpaired electron and 72% of the atoms' spin on one N, it has 2 Ge at 1.92 Å and 2 Y at 2.55 Å, where O had 2 Ge at 1.91 Å and 2 Y at 2.46 Å. At a charge of +3, it has 2 O at 1.47 Å and 1 Ge at 1.84 Å, where O had 2 Ge at 1.91 Å and 2 Y at 2.46 Å (of which 2 Y are now 2.67 to 2.72 Å away and 1 Ge is now 3.42 Å away), and lies 1.3 Å off the site.", "At a charge of 0 the defect can capture an electron from the conduction-band bottom, which frees 2.83 eV. The energy that the atoms then give to phonons is too sensitive to the small forces that were left on the initial structure, so it isn't given, and nor is what follows from it. Any error in HSE06's gap passes into these energies.", "N₂ and O₂ are taken as no richer than at 1000 K and 1 bar, and all else is at 0 K. With the Fermi level near enough to the valence-band top its energy is below zero, so it would form until it had pushed the Fermi level back.", "With two or more holes, this defect may have a lower structure than the search found, since the atoms around it can then bond or move in more ways than were tried. So the values that this is likeliest to change aren't given, and the others are for the structures that were found."]}, "run_times": {"this_property": ["Our DFT code, r²SCAN single point, 7 runs: from 6 s (22 atoms, 4×4×4 k-mesh) to 71 s (88 atoms, 1 k-point, spin-polarised, charged cell) on 4 vCPUs (Intel Xeon), summing to 4.9 min.", "Our DFT code, HSE06 single point with band energies, 2 runs (22 atoms, 3×3×3 k-mesh, bands at 1 k-point): 18 to 24 s each on 16 vCPUs (AMD EPYC).", "Our DFT code, r²SCAN single point with band energies (22 atoms, 4×4×4 k-mesh, bands at 4 k-points): 7 s on 4 vCPUs (Intel Xeon 6975P-C).", "Our DFT code, r²SCAN DFPT Γ-point phonons, permittivity and Born charges with their ground state (22 atoms, 4×4×4 k-mesh, further k-points of its own for the field's response): 7.3 min on 4 vCPUs (AMD EPYC 7R43).", "pydefect, finite-size charge corrections, 23 runs: 2 to 5 s each on 4 vCPUs, summing to 55 s.", "Its runs, timed or not, include those on the perfect crystal, and any on an element, but not those behind its hull of competing phases."]}}